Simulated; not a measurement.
{"property": "adsorption energy", "adsorbate": "CHF3", "adsorbate_name": "trifluoromethane", "adsorbate_formula": "CHF3", "surface": "bare TiN(100)", "series": ["Adsorption of the fluoromethanes on bare TiN(100), changing the number of F", "Adsorption of compounds of C on bare TiN(100), changing the ligands", "Adsorption of CHF3 on the metals, nitrides and oxides that meet in selective deposition, changing the surface"], "definition": "The energy of the slab with one adsorbate, less those of the relaxed clean slab and the free adsorbate, so that a negative one means binding. It has no zero-point, thermal or spin–orbit term.", "method": "Plane-wave PAW DFT, with a dipole correction and Gaussian smearing of 0.2 eV, extrapolated to none. r²SCAN+rVV10 relaxed the slabs at a cutoff of 570 eV with a shifted 2×2 mesh, and their energies are single points with a Γ-centred 3×3 mesh. rev-vdW-DF2 and vdW-DF2 each relaxed the lowest structure and its references again, with no search of its own (so a looser form may be lower in it) and with the slab scaled to its own lattice, at 510 eV (570 for vdW-DF2). The free adsorbate is in a box, at Γ with 0.01 eV of smearing. The DFT code's cutoffs are the middle of a smooth edge, and its single points have its search for lower electronic states. The slab's runs have no spin.", "slab": "The slab was cut from the bulk crystal, with 4 atomic layers. The lowest 2 are held at the bulk's places. Its cell has 52 Ti and 52 N, and one adsorbate on one side, which is 0.86 per nm².", "search": "The learned potential PET-MAD with D3 and another learned potential proposed poses from 208 starts and 48 further moves. DFT took a few steps in 10 trials, and went on to relax 4. The search was for the whole molecule, and didn't look for its reactions, whose products may lie much lower. Starts were put in contact, so a barrier may lie between the gas and a structure here.", "known_errors": "Against 5 measured energies of small molecules on RuO₂, IrO₂ and TiN, r²SCAN+rVV10 failed our check. It missed them by 0.47 eV on average (41% of their mean), mostly binding too strongly. The other methods' errors in the energies were 31% in rev-vdW-DF2, 17% in vdW-DF2 and 36% in RPBE. None of those adsorbates had F. Against the RPA on its own structures, on Cu, Ru, Mo and TiN, r²SCAN+rVV10 bound molecules more strongly by 0.42 eV on average (44%, in 38 cases), and atoms and radicals by 0.45 eV (12%, in 17). rev-vdW-DF2 did so by 21% and 13%. In 70 random cases, two searches that were at least as thorough as this one differed by over 0.05 eV in five (by up to 1.2 eV, or about 50%), and in a sixth only one of them found a minimum with the molecule whole. So a lower structure is missed in a few per cent or more. In 25 cases, 1.3 to 2 times the area moved the energy by 0.02 eV on average (1%), and 0.19 at most. On ten metallic faces two more held layers moved CO's and O's energies by 0.06 eV on average (2%), and by 0.13 at most. ", "doubts": ["Some of these results are doubtful; see the notes after them."], "adsorption_energy_eV": {"r²SCAN+rVV10": -0.43, "rev-vdW-DF2": -0.29, "vdW-DF2": -0.3}, "agreement": "The 3 functionals agree on the sign. They span 0.14 eV, or 33% of r²SCAN+rVV10's value.", "in_r²SCAN+rVV10": {"geometry": {"about": "A bond here is a distance within 0.4 Å of the sum of two covalent radii, or 0.3 Å with H, and a partial one within about 0.7 Å.", "binding": "Its F is near enough to the surface's Ti for a long or partial bond.", "bonds_to_the_surface": {"adsorbate F (which had bonds to 1 C) to surface Ti (which had 5 N among its neighbours)": {"ang": [2.63], "bond_index_ICOBI": [0.07]}}, "height_of_its_lowest_F_over_the_outermost_N_and_Ti_ang": 2.54, "its_most_changed_bonds_free_and_adsorbed_ang": {"C–F": [[1.338, 1.352], [1.338, 1.352], [1.339, 1.328]], "C–H": [[1.091, 1.089]]}, "largest_move_in_the_slab_but_for_H_ang": {"N": 0.02}, "shortest_distance_to_its_periodic_images_ang": 8.77}, "parts_of_the_energy_eV": {"straining_the_slab": 0.01, "straining_the_adsorbate": 0.01, "joining_the_two_in_those_shapes": -0.45}, "rVV10's_term_within_the_whole_eV": -0.21, "bader_charges_e": {"net_on_the_adsorbate's_atoms": -0.05, "at_its_closest_bonds_before_and_after": {"adsorbate F (which had bonds to 1 C)": [-0.67, -0.69], "surface Ti (which had 5 N among its neighbours)": [1.84, 1.85]}}, "dipole_of_the_free_adsorbate_debye": 1.56, "work_function_clean_and_covered_eV": [2.78, 2.73], "d_band_centre_of_the_clean_site_from_the_fermi_level_eV": {"Ti": 0.83}, "vibrations": {"about": "Harmonic and unscaled. The slab is fixed. Modes against the surface are rough, and those under 100 cm⁻¹ aren't listed.", "free_per_cm": [3102, 1376, 1375, 1133, 1128, 1125, 696, 503, 503], "adsorbed_per_cm": [3129, 1373, 1333, 1153, 1087, 1056, 686, 508, 499, 124], "change_of_zero_point_energy_on_adsorption_eV": 0.02}, "other_relaxed_structures": [{"binding": "Its F is near enough to the surface's Ti for a long or partial bond.", "closest_bonds": ["adsorbate F (which had bonds to 1 C) to surface Ti (which had 5 N among its neighbours), 2.68 Å"], "energy_from_the_same_zero_eV": -0.35}], "structure": {"about": "In Å, from the slab's nearest atom, with z along the outward normal.", "cell_ang": [[10.77, 0.0, 0.0], [0.0, 10.77, 0.0], [0.0, 0.0, 23.0]], "adsorbate": ["C -0.74 0.49 2.92", "H 0.12 -0.08 2.57", "F -1.88 -0.06 2.46", "F -0.67 1.76 2.46", "F -0.82 0.54 4.24"], "nearest_atoms_of_the_slab": ["N 0.00 0.00 0.00", "Ti -2.08 -0.41 -0.14", "Ti -0.42 2.08 -0.14", "N -2.50 1.66 -0.03", "Ti 0.41 -2.08 -0.16", "Ti 2.08 0.42 -0.16", "N -4.15 -0.83 0.00", "N -0.83 4.15 0.00", "N -1.66 -2.49 0.00", "N 1.66 2.49 0.00", "N 2.48 -1.66 0.00"]}}, "as_the_other_functionals_relaxed_it": {"rev-vdW-DF2": {"lattice_longer_by_percent": 0.1, "distance_from_its_F_to_Ti_ang": 2.76}, "vdW-DF2": {"lattice_longer_by_percent": 2.5, "distance_from_its_F_to_Ti_ang": 2.86}}, "orbital_levels_from_the_vacuum_eV": {"about": "An empty level within 1.2 eV of the vacuum is left out.", "r²SCAN+rVV10": {"free_adsorbate": {"highest_filled": -9.95}}}, "notes_on_the_results": {"doubts": ["In r²SCAN+rVV10, the DFT code gave the warning density_in_vacuum for the slab with the adsorbate.", "In rev-vdW-DF2, the DFT code gave the warning density_in_vacuum for the slab with the adsorbate.", "In vdW-DF2, the DFT code gave the warning density_in_vacuum for the slab with the adsorbate."]}, "runs_below": "They are those on the slab with its adsorbate, and any that ran out of memory. The references' had like inputs, and are left out with their warnings. The first steps were stopped after six on purpose, which the DFT code can call a failure.", "run_times": ["relaxations with a learned potential, and not DFT (109 atoms): 15 s on one shared H100.", "search for poses with the learned potential PET-MAD-S 1.6.0 and D3 (109 atoms): 1,365 s on 16 vCPUs (AMD EPYC).", "r²SCAN+rVV10 first steps from several poses in the DFT code, 3 runs (109 atoms): 586 to 1,012 s each on 8 vCPUs (AMD EPYC).", "r²SCAN+rVV10 relaxation, 2 runs (109 atoms): 394 to 465 s each on 8 vCPUs (AMD EPYC).", "r²SCAN+rVV10 forces at displaced structures, for vibrations, in the DFT code (109 atoms): 3,079 s on 8 vCPUs (Intel Xeon).", "run in the DFT code that needed more memory: 715 s on 8 vCPUs (AMD EPYC).", "r²SCAN+rVV10 single point (109 atoms): 563 s on 16 vCPUs (AMD EPYC).", "r²SCAN+rVV10 single point (109 atoms): 461 s on 8 vCPUs (AMD EPYC).", "rev-vdW-DF2 relaxation (109 atoms): 415 s on 8 vCPUs (Intel Xeon).", "rev-vdW-DF2 single point (109 atoms): 164 s on 8 vCPUs (AMD EPYC).", "vdW-DF2 relaxation (109 atoms): 418 s on 8 vCPUs (Intel Xeon).", "vdW-DF2 single point (109 atoms): 162 s on 8 vCPUs (AMD EPYC)."]}